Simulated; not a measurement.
{"formula": "YFeO3", "space_group": "Pnma", "property": "the electronic and static permittivities, Born charges and optical vibrations at Γ", "method": {"name": "the dielectric response, starting from the crystal as relaxed in PBE+U (U = 3.5 eV on Fe)", "program": "our DFT code", "run_in": "PBE+U", "as_run": ["Our DFT code calculated the response to a field and the vibrations at Γ by perturbation theory in PBE+U, for the relaxed crystal, in its magnetic order."], "by_quantity": ["birefringence: PBE+U, of the electrons alone, at long wavelengths; in size", "refractive index: PBE+U, of the electrons alone, at long wavelengths"], "in_general": "Perturbation theory gives the electronic permittivity and, except in most magnets, the Born charges. Where it can't take the ground state's functional, another stands in. Harmonic vibrations give the ions' part. Against measurements, r²SCAN's electronic permittivity was typically 5% off (HSE06's 2%), at worst 31% high or 66% low, and the top frequency 3%. Across 120 crystals, r²SCAN's static permittivity was typically 4% off below 20, and 21% above. Our DFT code gives the electrons' response and force constants. A repeat uses VASP. Our own scripts take slopes where runs give only forces or Berry phases, impose symmetry and sum rules, find the modes, and apply Gonze and Lee's formulas."}, "notes": ["Our DFT code calculated the response to a field and the vibrations at Γ by perturbation theory in PBE+U, for the relaxed crystal, in its magnetic order."], "structure": {"cell": {"a": 5.645, "b": 7.71, "c": 5.321}, "sites": [["Y", "4c", 0.0692, 0.25, 0.48], ["Fe", "4a", 0, 0, 0], ["O", "4c", 0.4563, 0.25, 0.6166], ["O", "8d", 0.1954, 0.5601, 0.6931]], "relaxed_in": "PBE+U (U = 3.5 eV on Fe)", "starting_structure": "a measured one from the Crystallography Open Database"}, "values": {"electronic_permittivity": 6.28, "static_permittivity": 30.0, "refractive_index": 2.507, "birefringence": 0.08, "lowest_optical_vibration_at_Γ_in_cm⁻¹": 87, "highest_vibration_at_Γ_without_the_longitudinal_shift_in_cm⁻¹": 598, "highest_vibration_at_Γ_with_the_longitudinal_shift_in_cm⁻¹": 608}, "notes_on_the_results": {"notes": ["Electronic permittivity ε∞, with the ions held: 6.50 along a, 6.10 along b and 6.25 along c, with a mean of 6.28. Well below the gap and above the vibrations, the mean gives a refractive index of 2.507, and the birefringence is 0.080.", "Born charges in e, as means over directions: Y +3.85, Fe +4.04, O1 −2.64 (principal values −3.25, −2.77 and −1.91), O2 −2.63 (principal values −3.44, −2.34 and −2.10).", "Static permittivity, with the ions free and the cell held: 27.6 along a, 32.9 along b and 29.5 along c, with a mean of 30.0. Of the 23.7 that the ions add to the mean, 4.19 comes from the vibration at 146 cm⁻¹ (kinetic energy 59% O, 26% Fe and 16% Y), 2.85 from that at 235 cm⁻¹ (70% Fe and 26% O) and 2.70 from that at 222 cm⁻¹ (55% O and 35% Fe). The lowest vibration that adds 0.1 or more is at 130 cm⁻¹ (64% Y and 32% Fe), and adds 0.22. The polar vibrations' mean frequency, weighted by what each adds and taken over inverse squares, is 211 cm⁻¹.", "Optical vibrations at Γ, without the longitudinal shift, run from 87 to 598 cm⁻¹, and number 57. The lowest one's kinetic energy is 60% Y, 24% O and 16% Fe, and the highest one's 100% O. With the field that a long polar wave brings, the highest frequency in any direction is 608 cm⁻¹, and that vibration's kinetic energy is 79% O and 13% Fe."]}, "run_times": {"this_calculation": ["Our DFT code, PBE+U DFPT Γ-point phonons, permittivity and Born charges with their ground state (20 atoms, 72 k-points, 288-point k-mesh for the field's response in a reduced basis, spin-polarised): 27 min on 16 vCPUs (Intel Xeon)."]}}